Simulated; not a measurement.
{"formula": "C19H12ClF3O3", "space_group": "P-1", "property": "electric field gradients and quadrupole couplings", "method": {"name": "r²SCAN+rVV10", "program": "dft", "known_error": "In our tests on 74 crystals, 83 quadrupole couplings of various elements lay typically 10% from the measured ones, and within 25% four times in five, though small ones can be far off."}, "notes": ["The gradients are for atoms at rest. Vzz is the tensor's principal value of largest size. A coupling is the size of eQVzz/h, for the isotope's tabulated quadrupole moment Q (Stone, IAEA, INDC(NDS)-0833, 2021). A site's number counts its element's sites in the structure's order.", "Our tests had no ²H. Where water or a CH₃, NH₃ or NH₄ group turns, a measured coupling is an average, and can be far smaller.", "The remaining notes are on the crystal's structure and ground state.", "In a crystal of molecules, the gap in r²SCAN+rVV10 was typically 35 to 45% narrower than by G₀W₀ in our tests."], "caution": "Some of these results are doubtful; see the notes after them.", "structure": {"cell": {"a": 7.941, "b": 9.191, "c": 12.078, "alpha": 89.63, "beta": 112.01, "gamma": 105.02}, "sites": [["C", "2i", 0.0918, 0.2152, 0.233], ["C", "2i", 0.1187, 0.1995, 0.1428], ["C", "2i", 0.1488, 0.6425, 0.3421], ["C", "2i", 0.1518, 0.1779, 0.0346], ["C", "2i", 0.1751, 0.6382, 0.2353], ["C", "2i", 0.1795, 0.7865, 0.5268], ["C", "2i", 0.2009, 0.7804, 0.4093], ["C", "2i", 0.2381, 0.2069, 0.8313], ["C", "2i", 0.2514, 0.3346, 0.8991], ["C", "2i", 0.2549, 0.7713, 0.1951], ["C", "2i", 0.2671, 0.6298, 0.0239], ["C", "2i", 0.2792, 0.9145, 0.3703], ["C", "2i", 0.2762, 0.2214, 0.7281], ["C", "2i", 0.2916, 0.7711, 0.0829], ["C", "2i", 0.3046, 0.4814, 0.8635], ["C", "2i", 0.3058, 0.9093, 0.2637], ["C", "2i", 0.3162, 0.6217, 0.9265], ["C", "2i", 0.3296, 0.3648, 0.6935], ["C", "2i", 0.3456, 0.4929, 0.7601], ["H", "2i", 0.0206, 0.1148, 0.9617], ["H", "2i", 0.0688, 0.2284, 0.3134], ["H", "2i", 0.0881, 0.539, 0.3731], ["H", "2i", 0.132, 0.5294, 0.1842], ["H", "2i", 0.1992, 0.0948, 0.8584], ["H", "2i", 0.2196, 0.527, 0.0588], ["H", "2i", 0.2573, 0.115, 0.0505], ["H", "2i", 0.2651, 0.122, 0.6755], ["H", "2i", 0.3192, 0.0221, 0.423], ["H", "2i", 0.3683, 1.0118, 0.2326], ["H", "2i", 0.3796, 0.8335, 0.9364], ["H", "2i", 0.3882, 0.6039, 0.7325], ["O", "2i", 0.2164, 0.3249, 0.0003], ["O", "2i", 0.3481, 0.8955, 0.0454], ["O", "2i", 0.3799, 0.748, 0.8833], ["Cl", "2i", 0.3769, 0.3833, 0.5641], ["F", "2i", 0.0831, 0.653, 0.5475], ["F", "2i", 0.0884, 0.8891, 0.5351], ["F", "2i", 0.3491, 0.8274, 0.62]], "relaxed_in": "r²SCAN+rVV10", "starting_structure": "a measured one from the Crystallography Open Database"}, "values": {"sites": {"C1": {"Vzz_1e21_V_per_m2": -2.47, "asymmetry": 0.56}, "C2": {"Vzz_1e21_V_per_m2": -2.29, "asymmetry": 0.17}, "C3": {"Vzz_1e21_V_per_m2": 3.09, "asymmetry": 0.17}, "C4": {"Vzz_1e21_V_per_m2": 4.19, "asymmetry": 0.49}, "C5": {"Vzz_1e21_V_per_m2": 3.24, "asymmetry": 0.07}, "C6": {"Vzz_1e21_V_per_m2": -4.24, "asymmetry": 0.04}, "C7": {"Vzz_1e21_V_per_m2": -2.05, "asymmetry": 0.76}, "C8": {"Vzz_1e21_V_per_m2": 1.97, "asymmetry": 0.26}, "C9": {"Vzz_1e21_V_per_m2": -3.33, "asymmetry": 0.18}, "C10": {"Vzz_1e21_V_per_m2": 2.74, "asymmetry": 0.32}, "C11": {"Vzz_1e21_V_per_m2": -1.19, "asymmetry": 0.99}, "C12": {"Vzz_1e21_V_per_m2": 2.92, "asymmetry": 0.16}, "C13": {"Vzz_1e21_V_per_m2": 2.97, "asymmetry": 0.15}, "C14": {"Vzz_1e21_V_per_m2": 4.12, "asymmetry": 0.47}, "C15": {"Vzz_1e21_V_per_m2": 1.33, "asymmetry": 0.7}, "C16": {"Vzz_1e21_V_per_m2": 3.37, "asymmetry": 0.09}, "C17": {"Vzz_1e21_V_per_m2": -3.64, "asymmetry": 0.65}, "C18": {"Vzz_1e21_V_per_m2": -3.25, "asymmetry": 0.91}, "C19": {"Vzz_1e21_V_per_m2": 2.88, "asymmetry": 0.24}, "H1": {"Vzz_1e21_V_per_m2": 2.59, "asymmetry": 0.08, "isotope": "2H", "quadrupole_coupling_size_MHz": 0.179, "highest_NQR_line_MHz": 0.138}, "H2": {"Vzz_1e21_V_per_m2": 3.19, "asymmetry": 0.02, "isotope": "2H", "quadrupole_coupling_size_MHz": 0.22, "highest_NQR_line_MHz": 0.166}, "H3": {"Vzz_1e21_V_per_m2": 2.89, "asymmetry": 0.07, "isotope": "2H", "quadrupole_coupling_size_MHz": 0.2, "highest_NQR_line_MHz": 0.153}, "H4": {"Vzz_1e21_V_per_m2": 2.85, "asymmetry": 0.07, "isotope": "2H", "quadrupole_coupling_size_MHz": 0.197, "highest_NQR_line_MHz": 0.152}, "H5": {"Vzz_1e21_V_per_m2": 2.86, "asymmetry": 0.11, "isotope": "2H", "quadrupole_coupling_size_MHz": 0.198, "highest_NQR_line_MHz": 0.154}, "H6": {"Vzz_1e21_V_per_m2": 3.03, "asymmetry": 0.12, "isotope": "2H", "quadrupole_coupling_size_MHz": 0.21, "highest_NQR_line_MHz": 0.163}, "H7": {"Vzz_1e21_V_per_m2": 2.47, "asymmetry": 0.07, "isotope": "2H", "quadrupole_coupling_size_MHz": 0.17, "highest_NQR_line_MHz": 0.131}, "H8": {"Vzz_1e21_V_per_m2": 2.87, "asymmetry": 0.06, "isotope": "2H", "quadrupole_coupling_size_MHz": 0.198, "highest_NQR_line_MHz": 0.152}, "H9": {"Vzz_1e21_V_per_m2": 2.84, "asymmetry": 0.07, "isotope": "2H", "quadrupole_coupling_size_MHz": 0.196, "highest_NQR_line_MHz": 0.15}, "H10": {"Vzz_1e21_V_per_m2": 2.88, "asymmetry": 0.03, "isotope": "2H", "quadrupole_coupling_size_MHz": 0.199, "highest_NQR_line_MHz": 0.151}, "H11": {"Vzz_1e21_V_per_m2": 2.13, "asymmetry": 0.21, "isotope": "2H", "quadrupole_coupling_size_MHz": 0.147, "highest_NQR_line_MHz": 0.118}, "H12": {"Vzz_1e21_V_per_m2": 2.86, "asymmetry": 0.06, "isotope": "2H", "quadrupole_coupling_size_MHz": 0.198, "highest_NQR_line_MHz": 0.151}, "O1": {"Vzz_1e21_V_per_m2": 17.9, "asymmetry": 0.58, "isotope": "17O", "quadrupole_coupling_size_MHz": 11.1, "highest_NQR_line_MHz": 3.14}, "O2": {"Vzz_1e21_V_per_m2": -13.8, "asymmetry": 0.33, "isotope": "17O", "quadrupole_coupling_size_MHz": 8.55, "highest_NQR_line_MHz": 2.51}, "O3": {"Vzz_1e21_V_per_m2": 12.6, "asymmetry": 0.23, "isotope": "17O", "quadrupole_coupling_size_MHz": 7.8, "highest_NQR_line_MHz": 2.32}, "Cl": {"Vzz_1e21_V_per_m2": 35.2, "asymmetry": 0.07, "Vzz_axis": "towards a neighbouring C", "isotope": "35Cl", "quadrupole_coupling_size_MHz": 69.6, "highest_NQR_line_MHz": 34.8}, "F1": {"Vzz_1e21_V_per_m2": 27.2, "asymmetry": 0.04}, "F2": {"Vzz_1e21_V_per_m2": 27.0, "asymmetry": 0.05}, "F3": {"Vzz_1e21_V_per_m2": 27.2, "asymmetry": 0.06}}}, "ground_state": {"method": "r²SCAN+rVV10", "program": "dft", "energy_above_hull_meV_per_atom": 324, "magnetic_order": "none"}, "notes_on_the_results": {"notes": ["By Löwdin's projections, Cl's p orbital along the axis of Vzz holds 1.27 electrons, and the two across it 1.94 each on average. These counts move charge from anions to cations, so they compare only between sites with like neighbours, and to about 0.03 electron. In our tests such counts followed large changes of a gradient, but not always those of about 10%.", "Where the asymmetry is near 1, Vzz's sign and axis say little.", "The remaining notes are on the crystal's structure and ground state.", "Its volume ends 8% smaller than in the measured structure from which it began. The calculation leaves out thermal and zero-point expansion."]}, "run_times": {"this_property": ["r²SCAN+rVV10 single point with electric field gradients (76 atoms, 60 k-points): 63 s on 16 vCPUs (Intel Xeon).", "r²SCAN+rVV10 single point (76 atoms, 60 k-points): 68 s on 16 vCPUs (Intel Xeon).", "Together these used 35 vCPU-minutes."]}}